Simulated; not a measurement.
{"title": "Selective deposition: binding and first reactions of HfCp₂Cl₂ [dichlorobis(cyclopentadienyl)hafnium] on bare Co(0001)", "notation": "A star marks what is bound to the surface. Cp is cyclopentadienyl.", "series": [{"series": "Selective deposition: HfCp₂Cl₂ [dichlorobis(cyclopentadienyl)hafnium] on each surface", "what_changes": "the surface"}, {"series": "Selective deposition: each precursor on bare Co(0001)", "what_changes": "the precursor"}], "method": {"slab": "The slab was cut from the bulk crystal, with 4 atomic layers. The lowest 2 are held at the bulk's places. For this record DFT relaxed all but the 32 held atoms of the slab's 64 (Co₆₄), in a periodic cell of 9.85 by 9.85 Å at 120° (0.84 nm²) that is 27.5 Å high.", "dft": "Plane-wave PAW DFT in our DFT code, with a cutoff of 510 eV (around which the plane waves fade out), a 3×3 mesh of k-points shifted from Γ by 0.5 and 0.5 of a step, Gaussian smearing of 0.2 eV and a dipole correction. Each gas is one molecule in a box, at the same cutoff. Structures were converged on r²SCAN+rVV10's own forces, to 0.03 eV/Å unless a doubt says otherwise, by our optimiser, in which a learned potential only chooses the next point. Each energy is then a single point with a search for lower electronic states, magnetic ones included. That search keeps the slab's magnetic order.", "search_for_poses": "Poses of the whole molecule were proposed by the learned potential PET-MAD-S 1.6.0, the learned potential PET-OMat-S 1.0.0 and another learned potential, from 320 starts and by brief heating. DFT relaxed 7 of the lowest. The bound state is the lowest that stayed whole, of those and of the reactions' own starts, and a lower one may exist.", "search_for_reactions": "The sorts of reaction were chosen by rule, from the molecule's groups and the face's sites. Each was searched with the potential PET-OMat (PET-OMat-S 1.0, learned from PBE with spin), with D3(BJ) added, from many docked starts at a few sites of each kind and from the lowest poses, by climbing from half-made bonds and by driving them. DFT followed the likeliest paths of the likeliest sorts, going by their tops and by how firmly their products are held. A product is its own path's, and a lower one may lie at another site. A saddle has a negative curvature in DFT, and was followed down on both sides. No barrier was searched for between the gas, the bound state and a path's own start. A lower path, or another reaction altogether, may exist.", "warnings": "The optimiser's points go through the program's interface for dynamics, which can warn of a trajectory's energy whenever the search jumps to an unrelated structure. A real change of electronic state at a given structure shows against its single point, and is then listed as a doubt.", "states": "All of these are r²SCAN+rVV10's, unless a key names another method. An atom's number is its place in the cell, and a bonded neighbour is any atom within about 1.3 times the sum of the covalent radii, which at a saddle can be a mere contact. Energies count from the surface before the step, with any arriving gas far away. An imaginary wavenumber is from DFT's curvature along a direction that the optimiser's model gave, so its size is a lower limit. Atoms' moments are Hirshfeld's. Where a molecule has no bound empty level, its LUMO is a state of its box. A d band's centre is taken from 10 eV below the Fermi level to 5 eV above. The dipole is the whole cell's, and is positive where its positive end is on top. Positions are those of the molecule and the atoms that hold it, with the vacuum along +z."}, "known_errors": ["This method's transition states missed our check against measurements: r²SCAN+rVV10 put 18 of 19, mostly of small molecules on silicon and metals, lower against the gas than experiments do, and was off by 0.38 eV on average (76% of their mean size, or 3.7 decades in a rate at 250 °C), and rev-vdW-DF2 by 0.30 eV (59%). A second check judged r²SCAN+rVV10's mean errors by pass marks that we fixed beforehand. Its measurements are mostly of small molecules, and its desorptions mostly of weakly bound ones, near 200 K. The 55 free-energy barriers to desorption from metals were 22% off, mostly too high, which passes, but is no better than guessing one value for all (rev-vdW-DF2 was 30% off, mostly too low, and misses). Without Au and Ag r²SCAN+rVV10's error is 32%, which would miss. The 31 on bare oxides and graphite were 18% off, which passes (rev-vdW-DF2 was 29% off, and misses). The 20 prefactors of desorption were 1.5 decades off, mostly too high, which only just passes, but is no better than guessing one value for all. The 16 free-energy barriers to a first reaction on metals were 26% off, mostly too low, which misses (rev-vdW-DF2 was 26% off, mostly too low, and misses). The 14 free-energy barriers to a layer's decomposition on metals were 51% off, mostly too high, which misses, and is no better than guessing one value for all (rev-vdW-DF2 was 50% off, and misses). The worst was four times too high, in a perfect layer that left its fragments no free site, and 3 more layers gave no value. The 10 chances that a precursor reacts at a collision were 4.2 decades off, too high in 8, which misses, and is no better than guessing one value for all (rev-vdW-DF2 was 4.0 decades off, too high in 8, and misses). About half of those references are our estimates from the dose that saturates a face, whereas the calculation is for its best site. The 12 chances that H₂ or CH₄ reacts at a collision with a metal were 1.6 decades off, too high in 12, which passes (rev-vdW-DF2 was 1.0 decades off, too high in 10, and passes). The 43 full layers' densities were 27% off, which misses. On metals the outcome was right for 42 of 43 molecules that react on heating, and 18 of 27 that leave whole, which misses. Another 5 of its slowest cases hadn't ended. No rate was checked for a precursor of Mo, Ru or Hf, on a native oxide, or for any precursor on a layer.", "In r²SCAN+rVV10, 39 bound states moved by 0.02 eV on average (1% of the binding), and by 0.2 eV at most. The tops of 34 fastest reactions moved by 0.11 eV (11% of the barrier): four were lower by 0.1 to 0.5 eV, and three were higher, the worst by 0.8 and 1.2 eV. Once a slower reaction's top fell by 0.5 eV, which made it the fastest. Both searches share their potentials and their rules for sites, so they can miss the same path.", "Four cases with cobalt's spin, three of them on its oxide, were repeated in VASP as r²SCAN+rVV10 single points. Of their 14 energies, 12 agree within 0.03 eV (by 1% of their mean size, on average). The other two are 0.4 and 1.1 eV higher in VASP (32% and 24%), which kept another spin in the first, and probably another electronic state in the second. Two repeats on the metal didn't finish.", "Outside the rates, energies are electronic ones, extrapolated to no smearing, with no zero-point, thermal or entropy terms and no spin–orbit coupling. They hold for this slab and coverage, and the slab's size wasn't varied for this case.", "The face is one ideal slab, without steps, defects or impurities other than any that its description names, and it carries one such molecule in each cell.", "These are calculated steps on ideal slabs, and no forecast of whether or where a film grows, even where the methods agree. A rule that we built on such steps called 22 of 50 published cases of selective deposition rightly (44%), where always saying “no selectivity” gets 25."], "doubts": ["Some of these results are doubtful; see the notes after them."], "binding": {"value": {"quantity": "adsorption energy, which is negative where it binds. With its sign turned it's the barrier to desorption, if none lies in the way of adsorption", "eV": {"r²SCAN+rVV10": -1.78, "optB88-vdW": -1.59, "rev-vdW-DF2": -1.71, "RPBE": 1.33}}, "relaxed_poses_above_the_lowest_in_r²SCAN+rVV10_eV": "0.00, 0.09 (it reacted), 0.17, 0.17, 0.18, 0.36, 0.68. These are the relaxations' own energies, before any search for a lower magnetic state.", "held_by": "4 bonds between its Hf and the face's Co, 5 bonds between its C and the face's Co and 4 bonds between its Cl and the face's Co", "shortest_distances_Å": {"its Hf to the face's Co": 2.49, "its C to the face's Co": 2.08, "its Cl to the face's Co": 2.38}, "its_most_stretched_bond": "Hf–C, by 94%", "states": {"the surface alone": {"bonded_neighbours_Å": {"Co49": "9 Co at 2.39 to 2.46", "Co53": "9 Co at 2.39 to 2.46"}, "bader_charges_e": {"Co49": -0.02, "Co53": -0.02}, "moments_muB": {"cell": 114.57, "Co49": 1.8, "Co53": 1.8}, "work_function_eV": 5.11, "d_band_centres_from_the_fermi_level_eV": {"Co49": -1.72, "Co53": -1.72}, "cell's_moment_by_method_muB": {"r²SCAN+rVV10": 114.6, "rev-vdW-DF2": 106.6, "optB88-vdW": 106.2, "RPBE": 107.5}, "dipole_e_Å": 0.02}, "the free molecule": {"bonded_neighbours_Å": {"Hf65": "Cl87 2.40, Cl86 2.40, 10 C at 2.48 to 2.53"}, "bader_charges_e": {"Hf65": 2.25}, "homo_lumo_gap_eV": {"r²SCAN+rVV10": 3.87}}, "the bound molecule": {"bonded_neighbours_Å": {"Co49": "9 Co at 2.33 to 2.53, Hf65 2.49", "Co53": "Cl86 2.38, 9 Co at 2.43 to 2.52, Hf65 2.75", "Hf65": "H82 2.19, Co49 2.49, Co53 2.75, Co54 2.85, Co52 3.27, C70 2.51, C69 2.52, C66 2.52, C77 2.55, C67 2.55, C68 2.56, Cl87 2.59, Cl86 2.73"}, "bader_charges_e": {"Co49": -0.31, "Co53": -0.04, "Hf65": 1.94, "sum over the atoms from the gas": -0.73}, "moments_muB": {"cell": 113.65, "Co49": 1.49, "Co53": 1.65, "Hf65": -0.32}, "work_function_eV": 3.55, "dipole_e_Å": 0.74}}, "vibrations": {"method": "r²SCAN+rVV10, harmonic, with imaginary wavenumbers written as negative", "moving_atoms": "C10H10Cl2Hf", "zero_point_energy_less_the_reactants_eV": -0.13, "wavenumbers_per_cm": [3238, 3230, 3219, 3207, 3196, 3186, 3181, 3164, 3133, 2629, 1464, 1459, 1388, 1385, 1360, 1356, 1314, 1282, 1255, 1177, 1145, 1089, 1086, 1078, 1056, 1041, 1033, 1028, 985, 920, 915, 907, 900, 887, 857, 855, 850, 815, 813, 800, 778, 770, 750, 741, 615, 613, 571, 542, 339, 272, 267, 265, 258, 243, 208, 206, 197, 188, 180, 161, 142, 118, 90, 85, 76, 72, 59, 42, 30]}, "positions_Å": "Co49 1.23 0.66 11.89; Co50 -0.04 2.82 12.04; Co53 3.68 0.70 12.05; Co54 2.43 2.88 12.15; Co55 1.15 5.04 12.10; Co57 6.17 0.70 11.99; Co58 4.94 2.87 12.05; Co59 3.77 5.02 12.07; Hf65 2.03 0.96 14.23; C66 1.58 0.44 16.65; C67 0.81 -0.51 15.92; C68 1.70 -1.37 15.24; C69 3.02 -0.95 15.53; C70 2.95 0.16 16.42; H71 1.19 1.23 17.27; H72 -0.27 -0.54 15.89; H73 1.43 -2.20 14.61; H74 3.92 -1.40 15.15; H75 3.79 0.70 16.83; C76 1.30 4.51 14.11; C77 2.38 3.49 14.18; C78 3.63 4.28 14.05; C79 3.32 5.68 14.00; C80 1.87 5.82 14.01; H81 0.31 4.33 14.52; H82 2.36 2.92 15.16; H83 4.57 3.92 14.44; H84 3.99 6.45 14.37; H85 1.36 6.72 14.35; Cl86 4.74 1.30 14.10; Cl87 -0.40 1.83 14.32"}, "reactions": [{"sort": "scission of one of its C–H bonds", "equation": "HfCp₂Cl₂ → C₁₀H₉Cl₂Hf* + H*, by C–H scission", "reacting_bonds": {"where_the_path's_search_began": "at a C bonded to two C, one H and one Hf, over one Co atom", "bonds_to_break": ["C80–H85"], "pairs_that_the_search_drew_together": ["H85–Co53", "C80–Co53"]}, "outcome": "One saddle was found on the path. The product has a lower form, which a learned potential found and DFT relaxed, and the way to it wasn't calculated. The reaction energy is that form's.", "values": [{"quantity": "barrier, from the bound molecule to the highest saddle", "eV": {"r²SCAN+rVV10": 0.66, "optB88-vdW": 0.86, "rev-vdW-DF2": 0.9, "RPBE": 0.41}, "agreement": "The slab's 3 methods with dispersion span 0.24 eV, or 36% of r²SCAN+rVV10's value."}, {"quantity": "energy of the highest saddle, from the reactants apart", "eV": {"r²SCAN+rVV10": -1.11, "optB88-vdW": -0.73, "rev-vdW-DF2": -0.82, "RPBE": 1.74}}, {"quantity": "reaction energy with all the products on the surface, from the reactants apart", "eV": {"r²SCAN+rVV10": -2.08, "optB88-vdW": -1.58, "rev-vdW-DF2": -1.66, "RPBE": 0.98}}], "states": [{"state": "the path's start", "is": "a minimum", "energy_eV": -1.62, "lengths_Å": {"C80–H85": 1.09, "H85–Co53": 2.37, "C80–Co53": 3.01}, "bonded_neighbours_Å": {"Co53": "9 Co at 2.38 to 2.49", "C80": "H85 1.09, C76 1.41, C79 1.42, Hf65 2.56", "H85": "C80 1.09"}, "bader_charges_e": {"Co53": 0.0, "C80": -0.18, "H85": 0.07, "sum over the atoms from the gas": -0.27}, "moments_muB": {"cell": 114.93, "Co53": 1.82, "C80": -0.01, "H85": -0.01}, "work_function_eV": 2.94, "dipole_e_Å": 1.03, "other_bonds_since_the_reactants": "Co52–Hf65, Co52–Cl87, Co56–Hf65, Co56–Cl86, Co57–Cl86, Co60–Cl86, Co63–Cl87 and Co64–Cl87 formed"}, {"state": "the saddle", "is": "a saddle", "energy_eV": -1.11, "lengths_Å": {"C80–H85": 1.52, "H85–Co53": 1.62, "C80–Co53": 2.01}, "imaginary_wavenumber_per_cm": 796, "bonded_neighbours_Å": {"Co53": "H85 1.62, C80 2.01, 9 Co at 2.46 to 2.57, Hf65 3.24", "C80": "C76 1.43, C79 1.43, Co53 2.01, Hf65 2.39", "H85": "Co53 1.62"}, "bader_charges_e": {"Co53": 0.11, "C80": -0.36, "H85": -0.1, "sum over the atoms from the gas": -0.63}, "moments_muB": {"cell": 114.72, "Co53": 1.41, "C80": -0.03, "H85": -0.02}, "work_function_eV": 3.08, "dipole_e_Å": 0.97, "other_bonds_since_the_reactants": "Co52–Hf65, Co52–Cl87, Co53–Hf65, Co56–Hf65, Co56–Cl86, Co57–Cl86, Co60–Cl86, Co63–Cl87 and 1 more formed"}, {"state": "the path's end", "is": "a minimum", "energy_eV": -1.28, "lengths_Å": {"C80–H85": 2.11, "H85–Co53": 1.69, "C80–Co53": 1.97}, "bonded_neighbours_Å": {"Co53": "H85 1.69, C80 1.97, 9 Co at 2.42 to 2.66", "C80": "C76 1.43, C79 1.44, Co53 1.97, Hf65 2.37", "H85": "Co58 1.63, Co53 1.69, Co54 1.72"}, "bader_charges_e": {"Co53": 0.2, "C80": -0.39, "H85": -0.28, "sum over the atoms from the gas": -0.88}, "moments_muB": {"cell": 114.79, "Co53": 1.46, "C80": -0.01, "H85": -0.01}, "work_function_eV": 3.17, "dipole_e_Å": 0.92, "other_bonds_since_the_reactants": "Co52–Hf65, Co52–Cl87, Co54–H85, Co56–Hf65, Co56–Cl86, Co57–Cl86, Co58–H85, Co60–Cl86 and 2 more formed"}, {"state": "the settled product", "bonded_neighbours_Å": {"Co53": "C80 2.07, 9 Co at 2.38 to 2.52, Hf65 3.09", "C80": "C79 1.44, C76 1.45, Co53 2.07, Co54 2.19, Hf65 2.54", "H85": "Co55 1.74, Co54 1.74, Co59 1.75"}, "bader_charges_e": {"Co53": 0.07, "C80": -0.45, "H85": -0.36}, "moments_muB": {"cell": 115.18, "Co53": 1.7, "C80": 0.0, "H85": -0.01}, "work_function_eV": 3.14, "dipole_e_Å": 0.93}], "positions_Å": {"the saddle": "Co52 2.47 -1.43 12.04; Co53 3.65 0.74 12.25; Co56 4.89 -1.44 12.08; Co57 6.18 0.74 12.04; Co60 7.42 -1.46 12.01; Co63 1.23 -3.57 12.05; Co64 0.01 -1.41 12.01; Hf65 3.75 -1.27 14.80; C66 3.05 -3.16 16.31; C67 3.79 -3.78 15.27; C68 5.12 -3.34 15.36; C69 5.21 -2.44 16.45; C70 3.94 -2.36 17.06; H71 2.00 -3.31 16.51; H72 3.40 -4.46 14.52; H73 5.93 -3.62 14.69; H74 6.11 -1.92 16.77; H75 3.68 -1.78 17.92; C76 2.18 0.65 14.90; C77 2.49 0.35 16.25; C78 3.86 0.63 16.45; C79 4.39 1.08 15.23; C80 3.38 1.03 14.22; H81 1.21 0.54 14.45; H82 1.79 -0.01 16.99; H83 4.40 0.54 17.38; H84 5.41 1.40 15.06; H85 3.63 2.08 13.15; Cl86 6.29 -0.79 13.98; Cl87 1.31 -2.13 14.04", "the settled product": "Co52 2.47 -1.45 12.04; Co53 3.65 0.72 12.05; Co54 2.51 2.81 12.21; Co55 6.17 -3.60 12.00; Co56 4.89 -1.43 12.09; Co57 6.17 0.75 12.01; Co59 -1.25 -3.57 11.98; Co60 7.41 -1.43 12.00; Co63 1.23 -3.56 12.04; Co64 -0.01 -1.41 12.00; Hf65 3.60 -0.85 14.71; C66 2.86 -2.53 16.44; C67 3.57 -3.29 15.47; C68 4.91 -2.89 15.51; C69 5.04 -1.88 16.50; C70 3.78 -1.69 17.10; H71 1.80 -2.61 16.65; H72 3.15 -4.02 14.79; H73 5.70 -3.27 14.87; H74 5.96 -1.37 16.77; H75 3.55 -1.00 17.90; C76 1.89 0.96 14.68; C77 2.31 0.82 16.02; C78 3.67 1.23 16.09; C79 4.06 1.64 14.81; C80 2.98 1.46 13.87; H81 0.90 0.74 14.32; H82 1.69 0.48 16.84; H83 4.28 1.25 16.98; H84 5.04 2.01 14.55; H85 2.46 4.32 13.07; Cl86 6.15 -0.51 14.01; Cl87 1.19 -1.98 13.99"}}, {"sort": "scission of its Hf–Cl bond", "equation": "HfCp₂Cl₂ → Hf(C₅H₅)₂Cl* + Cl*", "reacting_bonds": {"where_the_path's_search_began": "with the molecule's Hf brought to a Co atom bonded to nine Co, and its Cl to a Co atom bonded to nine Co", "bonds_to_break": ["Hf65–Cl87"], "pairs_that_the_search_drew_together": ["Hf65–Co54", "Cl87–Co50"]}, "outcome": "One saddle was found on the path. The product has a lower form, which a learned potential found and DFT relaxed, and the way to it wasn't calculated. The reaction energy is that form's.", "doubts": ["Some of these results are doubtful; see the notes after them."], "values": [{"quantity": "barrier, from the bound molecule to the highest saddle", "eV": {"r²SCAN+rVV10": 0.12, "optB88-vdW": 0.12, "rev-vdW-DF2": 0.12, "RPBE": 0.07}, "agreement": "The slab's 3 methods with dispersion span 0.00 eV, or 0% of r²SCAN+rVV10's value."}, {"quantity": "energy of the highest saddle, from the reactants apart", "eV": {"r²SCAN+rVV10": -1.66, "optB88-vdW": -1.47, "rev-vdW-DF2": -1.59, "RPBE": 1.41}}, {"quantity": "reaction energy with all the products on the surface, from the reactants apart", "eV": {"r²SCAN+rVV10": -2.0, "optB88-vdW": -1.8, "rev-vdW-DF2": -1.91, "RPBE": 0.98}}], "notes": ["In the potential, 2 of the 29 paths that were found reached the product with no saddle."], "states": [{"state": "the saddle", "is": "a saddle", "energy_eV": -1.66, "lengths_Å": {"Hf65–Cl87": 3.0, "Hf65–Co54": 2.87, "Cl87–Co50": 2.42}, "imaginary_wavenumber_per_cm": 76, "bonded_neighbours_Å": {"Co50": "9 Co at 2.37 to 2.53, Cl87 2.42", "Co54": "C77 2.09, 9 Co at 2.45 to 2.55, Hf65 2.87", "Hf65": "H82 2.18, Co49 2.43, Co54 2.87, Co53 2.90, C77 2.50, C66 2.51, C67 2.51, C70 2.54, C68 2.56, C69 2.56, Cl86 2.52, Cl87 3.00", "Cl87": "Co50 2.42, Co61 2.49, Co62 2.61, Hf65 3.00"}, "bader_charges_e": {"Co50": 0.15, "Co54": 0.11, "Hf65": 1.96, "Cl87": -0.66, "sum over the atoms from the gas": -0.72}, "moments_muB": {"cell": 113.72, "Co50": 1.82, "Co54": 1.67, "Hf65": -0.29, "Cl87": 0.05}, "work_function_eV": 3.57, "dipole_e_Å": 0.74, "other_bonds_since_the_reactants": "Co49–Hf65, Co53–Hf65, Co53–Cl86, Co54–C77, Co55–C76, Co55–C80, Co59–C78, Co59–C79 and 3 more formed, and Hf65–C76, Hf65–C78, Hf65–C79 and Hf65–C80 parted"}, {"state": "the settled product", "bonded_neighbours_Å": {"Co50": "9 Co at 2.41 to 2.50, Cl87 2.43", "Co54": "C77 2.08, 9 Co at 2.46 to 2.59, Hf65 2.78", "Hf65": "H82 2.20, Cl86 2.39, Co53 2.43, Co54 2.78, Co49 3.08, Co58 3.30, C77 2.46, C69 2.51, C68 2.51, C67 2.52, C70 2.53, C66 2.53", "Cl87": "Co62 2.34, Co61 2.36, Co50 2.43"}, "bader_charges_e": {"Co50": 0.17, "Co54": 0.07, "Hf65": 1.98, "Cl87": -0.6}, "moments_muB": {"cell": 113.93, "Co50": 1.86, "Co54": 1.63, "Hf65": -0.24, "Cl87": 0.07}, "work_function_eV": 3.7, "dipole_e_Å": 0.67}], "notes_on_the_results": {"doubts": ["In the saddle the molecule comes within 2.1 Å of its periodic image, so the values are those of a crowded layer."]}}], "other_sorts_that_were_searched": [{"sort": "scission of its Hf–C₅H₅ bond", "equation": "HfCp₂Cl₂ → Hf(C₅H₅)Cl₂* + C₅H₅*", "outcome": "In DFT its product fell back, with no barrier."}], "rates": {"about": "Rates are by transition-state theory, from each named method's energies on r²SCAN+rVV10's structures, with a value for each temperature. The spread is the range of the methods' logarithms. rev-vdW-DF2 and optB88-vdW are close kin, so their agreement shows little. Gases are ideal, with their translation, rigid rotation, symmetry number and spin. Calculated vibrations are r²SCAN+rVV10's harmonic ones, of the whole molecule and of the surface's light atoms that it engages. A small imaginary one counts as real, and any under 50 cm⁻¹ is raised to that. Estimated vibrations come from a rule of ours, which turns a gas's rigid motions into soft vibrations and is fitted to calculated ones, so their prefactors are only typical ones. On 919 calculated states, most of them outside that fit, it misses the free energy's thermal part by 12% on average (about 13-fold in a rate at 280 °C), and by far more with bulky ligands, so it's shifted to match a like calculated state where there is one. Every site is taken to cover 0.2 nm², to match the calculated one, to ignore its neighbours and to trap each molecule that strikes it while it's empty. Desorption follows from that by detailed balance. “At once” marks a constant over kT/h, about 10¹³ s⁻¹, where this theory fails and no spread is given. A reaction's rate is how fast an unreacted site is converted for good, if that were its only reaction. A product can fall back until its by-product leaves, or until a further step uses it up, which is assumed to take a second. Only the time that a site spends unreacted is counted, so a rate can exceed that step's. An H atom that splits off an arriving molecule on a metal is assumed not to return. The rate includes the wait for a molecule, so it can't exceed the collisions, and methods that all reach that limit may still differ on the barrier. Tunnelling, other conformers and a weakly bound molecule's free gliding are left out, so the spread isn't the whole error. These are single steps on an ideal face, and not rates of growth.", "celsius": [150, 250, 350, 450], "gas_pressure_Pa": 10, "log10_collisions_with_a_site_per_second": [4.1, 4.1, 4.0, 4.0], "the_whole_molecule": {"vibrations": "calculated", "entropy_of_adsorption_J_per_mol_K_at_250_C_and_1_bar": -196, "desorption": {"log10_prefactor_per_second_at_250_C": 18.1, "arrhenius_activation_energy_eV_at_250_C": {"r²SCAN+rVV10": 1.8, "rev-vdW-DF2": 1.73, "optB88-vdW": 1.61}, "log10_rate_constant_per_second": {"r²SCAN+rVV10": [-3.3, 0.8, 3.5, 5.5], "rev-vdW-DF2": [-2.6, 1.4, 4.1, 6.0], "optB88-vdW": [-1.1, 2.6, 5.1, 6.8], "spread": [2.2, 1.8, 1.6, 1.3]}}, "log10_share_of_sites_taken_if_it_did_not_react": {"r²SCAN+rVV10": [0.0, 0.0, -0.1, -1.5], "rev-vdW-DF2": [0.0, 0.0, -0.3, -2.0], "optB88-vdW": [0.0, 0.0, -1.1, -2.8], "spread": [0.0, 0.0, 1.0, 1.3]}}, "reactions": [{"equation": "HfCp₂Cl₂ → C₁₀H₉Cl₂Hf* + H*, by C–H scission", "note": "By r²SCAN+rVV10 at 250 °C its H could return within a second, so its rate holds only if that H is carried off.", "vibrations": "calculated and estimated", "over_its_transition_state_from_the_bound_molecule": {"log10_prefactor_per_second_at_250_C": 12.0, "arrhenius_activation_energy_eV_at_250_C": {"r²SCAN+rVV10": 0.62, "rev-vdW-DF2": 0.85, "optB88-vdW": 0.81}, "log10_rate_constant_per_second": {"r²SCAN+rVV10": [4.7, 6.1, 7.1, 7.7], "rev-vdW-DF2": [1.9, 3.8, 5.1, 6.1], "optB88-vdW": [2.4, 4.2, 5.5, 6.4], "spread": [2.8, 2.3, 2.0, 1.6]}}, "log10_reverse_rate_constant_per_second": {"r²SCAN+rVV10": [0.6, 2.8, 4.3, 5.3], "rev-vdW-DF2": [2.0, 3.9, 5.2, 6.1], "optB88-vdW": [1.9, 3.9, 5.2, 6.1], "spread": [1.4, 1.1, 0.9, 0.8]}, "log10_chance_that_a_colliding_molecule_reacts_before_it_leaves": {"r²SCAN+rVV10": [0.0, 0.0, 0.0, 0.0], "rev-vdW-DF2": [0.0, 0.0, 0.0, -0.2], "optB88-vdW": [0.0, 0.0, -0.1, -0.6], "spread": [0.0, 0.0, 0.1, 0.6]}, "log10_rate_per_site_per_second_if_it_were_the_only_reaction": {"r²SCAN+rVV10": [4.0, 4.1, 4.0, 4.0], "rev-vdW-DF2": [1.9, 3.6, 4.0, 3.8], "optB88-vdW": [2.4, 3.8, 3.9, 3.4], "spread": [2.1, 0.5, 0.1, 0.6]}}, {"equation": "HfCp₂Cl₂ → Hf(C₅H₅)₂Cl* + Cl*", "note": "By r²SCAN+rVV10 at 150 °C its product mostly falls back, so its rate rests on the assumed further step, and would be higher if that is quicker, as when its parts move apart on the metal or one of them desorbs.", "vibrations": "calculated", "over_its_transition_state_from_the_bound_molecule": {"log10_prefactor_per_second_at_250_C": 12.0, "log10_rate_constant_per_second": {"r²SCAN+rVV10": [10.5, 10.8, 11.0, 11.1], "rev-vdW-DF2": [10.5, 10.8, 11.0, 11.1], "optB88-vdW": [10.5, 10.8, 11.0, 11.1], "spread": [0.0, 0.0, 0.0, 0.0]}}, "log10_rate_per_site_per_second_if_it_were_the_only_reaction": {"r²SCAN+rVV10": [2.7, 2.2, 1.7, 0.1], "rev-vdW-DF2": [2.3, 1.9, 1.3, -0.6], "optB88-vdW": [2.5, 2.0, 0.6, -1.3], "spread": [0.4, 0.3, 1.1, 1.4]}}]}, "notes_on_the_results": {"doubts": ["The bound molecule comes within 2.3 Å of its periodic image, so its energy includes that contact.", "The bound molecule has a bond far longer than in the gas (Hf–C, by 94%), so it's only loosely called whole. Its binding, and the barriers that count from it, are those of a molecule that has already opened or partly come apart."]}, "run_times": ["placing of the adsorbate's starts, by geometry alone: 6 s on 4 vCPUs (Intel Xeon).", "relaxations with a learned potential, and not DFT, 2 runs (87 atoms): 2 to 24 s each on one shared H100.", "anneals by molecular dynamics, and relaxations with a learned potential, and not DFT, 3 runs (87 atoms): 37 to 43 s each on one shared H100.", "search for poses with the learned potential PET-MAD-S 1.6.0 and D3 (87 atoms): 849 s on 16 vCPUs (AMD EPYC).", "search for poses with the learned potential PET-OMat-S 1.0.0 and D3 (87 atoms): 594 s on 16 vCPUs (AMD EPYC).", "r²SCAN+rVV10 relaxation in our DFT code, with the learned potential PET-OMat choosing the steps, 10 runs (64 to 87 atoms): 362 to 1,675 s each on 16 vCPUs (AMD EPYC, Intel Xeon).", "r²SCAN+rVV10 single point in our DFT code, with a search for lower electronic states, 15 runs (64 to 87 atoms): 321 to 2,145 s each on 16 vCPUs (AMD EPYC, Intel Xeon).", "r²SCAN+rVV10 relaxation of a molecule in our DFT code, with the learned potential PET-MAD choosing the steps (23 atoms): 28 s on 16 vCPUs (AMD EPYC).", "r²SCAN+rVV10 single point of a molecule in our DFT code, with a search for lower electronic states (23 atoms): 35 s on 16 vCPUs (AMD EPYC).", "search for the step's paths with the learned potential PET-OMat and D3(BJ), 3 runs (87 atoms): 1,065 to 2,191 s each on 32 vCPUs (AMD EPYC, Intel Xeon).", "r²SCAN+rVV10 search for saddles and their ends in our DFT code, with the learned potential PET-OMat choosing the steps, 3 runs (87 atoms): 6,959 to 29,296 s each on 32 vCPUs (AMD EPYC, Intel Xeon).", "r²SCAN+rVV10 search for saddles and their ends in our DFT code, with the learned potential PET-OMat choosing the steps, 2 runs (87 atoms): 24,031 to 24,093 s each on 16 vCPUs (AMD EPYC, Intel Xeon).", "rev-vdW-DF2 single point in our DFT code, with a search for lower electronic states, 4 runs (64 to 87 atoms): 133 to 1,601 s each on 16 vCPUs (AMD EPYC, Intel Xeon).", "optB88-vdW single point in our DFT code, with a search for lower electronic states, 4 runs (64 to 87 atoms): 136 to 446 s each on 16 vCPUs (AMD EPYC, Intel Xeon).", "RPBE single point in our DFT code, with a search for lower electronic states, 4 runs (64 to 87 atoms): 131 to 501 s each on 16 vCPUs (AMD EPYC, Intel Xeon).", "rev-vdW-DF2 single point of a molecule in our DFT code, with a search for lower electronic states (23 atoms): 33 s on 16 vCPUs (AMD EPYC).", "optB88-vdW single point of a molecule in our DFT code, with a search for lower electronic states (23 atoms): 31 s on 16 vCPUs (AMD EPYC).", "RPBE single point of a molecule in our DFT code, with a search for lower electronic states (23 atoms): 21 s on 16 vCPUs (AMD EPYC).", "rev-vdW-DF2 single points on 3 structures in our DFT code, with a search for lower electronic states, 2 runs (87 atoms): 688 to 1,022 s each on 16 vCPUs (AMD EPYC).", "optB88-vdW single points on 3 structures in our DFT code, with a search for lower electronic states, 2 runs (87 atoms): 966 to 1,959 s each on 16 vCPUs (Intel Xeon).", "RPBE single points on 3 structures in our DFT code, with a search for lower electronic states, 2 runs (87 atoms): 1,364 to 3,608 s each on 16 vCPUs (Intel Xeon).", "r²SCAN+rVV10 force constants by finite differences in our DFT code, 16 runs (23 to 87 atoms): 1,054 to 10,617 s each on 16 vCPUs (AMD EPYC, Intel Xeon)."]}